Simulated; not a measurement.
{"formula": "Hf2TaC2", "space_group": "C2/c", "property": "plasma frequency and Fermi velocity", "method": {"name": "r²SCAN", "program": "The DFT code and BoltzTraP2 26.3.1", "known_error": "In our tests on 28 metals, its plasma frequencies missed the measured ones by 13% in the median and were mostly too high, most of all in the magnets Fe and FeSn, at 1.7 and 2.6 times the measured."}, "notes": ["BoltzTraP2 interpolated the bands from 1233 irreducible k-points. The sums over the Fermi surface are at 300 K, without spin–orbit coupling. The plasma frequency is Drude's, unscreened. All electrons are taken to have one mean free path λ, which isn't calculated. Correlations that make electrons heavier are left out."], "values": {"plasma_frequency_eV": 3.87, "rms_fermi_velocity_1e5_m_per_s": 5.12, "resistivity_times_mean_free_path_1e-16_ohm_m2": 17.5, "lowest_plasma_frequency_eV": 3.21, "highest_plasma_frequency_eV": 4.52, "resistivity_times_mean_free_path_along_best_axis_1e-16_ohm_m2": 13.1, "resistivity_times_mean_free_path_along_worst_axis_1e-16_ohm_m2": 23.8}, "structure": {"cell": {"a": 5.53, "b": 9.81, "c": 5.527, "beta": 107.91}, "sites": [["Hf", "4e", 0, 0.0757, 0.25], ["Hf", "4e", 0, 0.7532, 0.25], ["Ta", "4e", 0, 0.4379, 0.25], ["C", "8f", 0.2424, 0.4172, 0.0004]], "relaxed_in": "r²SCAN", "starting_structure": "a calculated one from the Alexandria database"}, "ground_state": {"method": "r²SCAN", "program": "dft", "energy_above_hull_meV_per_atom": 79, "magnetic_order": "none"}, "notes_on_the_results": {"notes": ["The plasma frequency is 4.52 eV along [101], 3.77 along b and 3.21 along [10−1], with a root mean square of 3.87. On their own k-mesh, these sums have 0.31 states per eV and atom at the Fermi level.", "The resistivity times λ is 13.1 × 10⁻¹⁶ Ω m² along [101], 18.8 along b and 23.8 along [10−1], with a harmonic mean of 17.5."]}, "run_times": {"this_property": ["r²SCAN single point with band energies, 5 runs (10 atoms, 288 k-points): from 11 s (bands at 320 k-points) to 28 s (bands at 1,233 k-points) on 16 vCPUs (AMD EPYC), summing to 92 s.", "BoltzTraP2, band interpolation and Boltzmann transport, 3 runs (10 atoms, 5 bands): from 6 s (159 irreducible k-points) to 10 s (1,233 irreducible k-points) on 4 vCPUs (AMD EPYC), summing to 22 s.", "Together these used 26 vCPU-minutes."]}}